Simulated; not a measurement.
{"formula": "Sb3O4F", "space_group": "Cc", "property": "orbital make-up of the electronic states", "method": {"name": "r²SCAN, with Löwdin's projections of the states", "program": "our DFT code", "known_error": "In our tests on 61 crystals, our DFT code and VASP agreed within 0.05 eV on a centre and 1 point on a share nine times in ten, but another choice of orbitals often changes a share by 10 to 60% of itself, and typically moves a centre by 0.1 eV, or by 0.3 for an early metal's d and 0.7 for a metal's p."}, "notes": ["Our DFT code projects the states on free atoms' orbitals, made orthogonal by Löwdin's method, and our own script averages over energy, so counts and shares are approximate.", "A shell's centre is the mean energy of the middle 80% of its filled states, over all its element's atoms, and its marks are the means around their 10% and 90% points. Its count includes its share of the bonds, so a formally empty shell has one too.", "What a shell has below the lowest energy that is counted, as in the 2s bands of N, O and F, is left out, so its count can be short.", "Energies are from the valence-band top, and states are counted down to −12 eV, or −17 for Sb 5s. A shell may have gaps between its marks, so its centre is a mean and needn't be a level. Weight in a distant band can pull a mark far out, and the centre too.", "The shares of the highest filled and the lowest empty state are means over any states that are degenerate with them. Those within 0.3 eV can differ, since a flatter band nearby can outweigh that state.", "The rest of the states lies in shells that aren't named, such as most elements' outer s, or in no orbital, as between the atoms.", "These states are calculated without spin–orbit coupling, which would split Sb 5p.", "The remaining notes are on the crystal's structure and ground state.", "The gap in r²SCAN is typically 20 to 30% too narrow, by our tests."], "caution": "The crystal's structure or ground state is in some doubt; see the notes after the results.", "structure": {"cell": {"a": 21.511, "b": 4.947, "c": 5.643, "beta": 108.16}, "sites": [["Sb", "4a", 0, 0.1915, 0], ["Sb", "4a", 0.15, 0.2987, 0.5151], ["Sb", "4a", 0.3514, 0.2453, 0.8802], ["O", "4a", 0.0509, 0.0646, 0.3547], ["O", "4a", 0.105, 0.5524, 0.6766], ["O", "4a", 0.3693, 0.0787, 0.5915], ["O", "4a", 0.4407, 0.3789, 0.0342], ["F", "4a", 0.2141, 0.3969, 0.0221]], "relaxed_in": "r²SCAN", "starting_structure": "a calculated one from the Materials Project"}, "values": {"filled_shells": {"Sb 5s": {"electrons_per_atom": 1.5, "centre_eV": -5.99, "lower_mark_eV": -9.6, "upper_mark_eV": -0.7}, "Sb 5p": {"electrons_per_atom": 1.5, "centre_eV": -3.62, "lower_mark_eV": -5.9, "upper_mark_eV": -0.8}, "O 2p": {"electrons_per_atom": 5.0, "centre_eV": -3.25, "lower_mark_eV": -7.1, "upper_mark_eV": -1.1}, "F 2p": {"electrons_per_atom": 5.6, "centre_eV": -3.73, "lower_mark_eV": -5.7, "upper_mark_eV": -2.2}}, "shares_within_0.3_eV_of_the_valence_band_top_percent": {"O 2p": 55, "Sb 5s": 24, "Sb 5p": 17, "F 2p": 2, "the rest": 3}, "shares_within_0.3_eV_of_the_conduction_band_bottom_percent": {"Sb 5p": 71, "O 2p": 12, "Sb 5s": 1, "F 2p": 1, "the rest": 15}, "shares_of_the_highest_filled_state_percent": {"O 2p": 61, "Sb 5s": 23, "Sb 5p": 13, "the rest": 2}, "shares_of_the_lowest_empty_state_percent": {"Sb 5p": 72, "O 2p": 11, "F 2p": 1, "the rest": 16}}, "ground_state": {"method": "r²SCAN", "program": "our DFT code", "energy_above_hull_meV_per_atom": 26, "magnetic_order": "none"}, "notes_on_the_results": {"notes": ["The remaining notes are on the crystal's structure and ground state.", "The crystal's relaxation moved far from the starting structure.", "Another structure of this formula, one from the Materials Project in space group P2/c, whose strongest bonds, judged by their lengths, form a three-dimensional network, lies 11 meV per atom below the crystal."]}, "run_times": {"this_property": ["Our DFT code, r²SCAN single point with density of states (16 atoms, 5×5×5 k-mesh, 1,440-point k-mesh for the density of states): 2.5 min on 16 vCPUs (Intel Xeon)."]}}